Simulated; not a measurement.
{"formula": "NbSe5", "space_group": "Cmcm", "property": "surface energy and work function", "of": {"face": "(0 4 1)", "termination": "Se, with Se at 0.61 Å, Nb at 1.91 Å, Se at 2.52 Å, 2 Se at 3.09 Å, Se at 3.28 Å and 2 Se at 3.77 Å beneath it as cut"}, "method": {"name": "r²SCAN+rVV10 on a slab", "program": "dft"}, "notes": ["The cut isn't flat, but goes round some atoms.", "The cut breaks 2.2 Se–Se (2.60 Å) bonds per nm², for the two new faces together.", "The slab is bare and stoichiometric. A learned potential (PET-OMat) chose its cut and starting positions, from which r²SCAN+rVV10 relaxed it."], "caution": "Some of these results are doubtful; see the notes after them.", "values": {"surface_energy_J_per_m2": null, "work_function_eV": null}, "structure": {"cell": {"a": 3.522, "b": 13.609, "c": 12.481}, "sites": [["Nb", "4c", 0, 0.1965, 0.25], ["Se", "4c", 0, 0.8393, 0.25], ["Se", "8f", 0, 0.2901, 0.063], ["Se", "8f", 0, 0.4255, 0.6572]], "relaxed_in": "r²SCAN+rVV10", "starting_structure": "a calculated one from the Alexandria database", "slab": {"atoms": 96, "thickness_A": 13.1, "surface_cell": {"a": 7.04, "b": 25.93, "gamma": 86.1}}}, "ground_state": {"method": "r²SCAN+rVV10", "program": "dft", "energy_above_hull_meV_per_atom": 61, "magnetic_order": "none"}, "notes_on_the_results": {"notes": ["More than 3.5 Å below the face, neighbouring atoms move 1.2 Å against each other as the slab relaxes, so it may no longer be a piece of this crystal. So its figures are unreliable, and none is given as a value."], "on_the_method": {"known_error": "None applies, since it gives no value."}}, "run_times": {"this_property": ["The learned potential PET-OMat, first guess at the structure, which DFT may not use (12 atoms): 18 s on 4 vCPUs (AMD EPYC).", "The learned potential PET-OMat, screening and relaxations of candidate slabs, 3 runs (at most 112 atoms): from 82 s (1 face) to 6.0 min (14 faces) on 16 vCPUs (AMD EPYC), summing to 10 min.", "r²SCAN+rVV10 relaxation in a fixed cell, 4 runs (cell with vacuum): from 24 s (24 atoms, 33 k-points, 5 steps) to 16 min (96 atoms, 12 k-points, 15 steps) on 16 vCPUs (AMD EPYC), summing to 22 min.", "r²SCAN+rVV10 single point, 7 runs: from 30 s (24 atoms, 80 k-points, cell with vacuum) to 6.6 min (96 atoms, 24 k-points, cell with vacuum) on 16 vCPUs (AMD EPYC), summing to 17 min.", "r²SCAN+rVV10 single point (12 atoms, 800 k-points): 2.7 min on 4 vCPUs (Intel Xeon Platinum 8488C).", "Together these used 13 vCPU-hours.", "These runs were for 4 cuts of its faces together."]}}